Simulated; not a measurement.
{"formula": "CsK2InBi2", "space_group": "Ibam", "property": "electric field gradients and quadrupole couplings", "method": {"name": "r²SCAN+rVV10", "program": "our DFT code", "known_error": "In our tests on 74 crystals, 83 quadrupole couplings of various elements lay typically 10% from the measured ones, and within 25% four times in five, though small ones can be far off."}, "notes": ["The gradients are for atoms at rest. Vzz is the tensor's principal value of largest size. A coupling is the size of eQVzz/h, for the isotope's tabulated quadrupole moment Q (Stone, IAEA, INDC(NDS)-0833, 2021, and for Bi arXiv:2503.19488). The gradients are calculated with harder PAW data than usual, which can change the gradients at elements other than Bi by about a tenth.", "Spin–orbit coupling is left out, which can move the gradients at and beside In and Bi. In our tests it moved some heavy elements' by next to nothing, and Bi's in Bi₂Se₃ by over half.", "The remaining notes are on the crystal's structure and ground state.", "The ground state's two gaps alone don't show whether spin–orbit coupling has inverted the bands.", "Without spin–orbit coupling, the gap in r²SCAN+rVV10 of a compound of Pb, Bi or Po can be far wider than the real one, as it is in PbTe and Bi₂Te₃.", "With spin–orbit coupling a gap in r²SCAN+rVV10 is usually too narrow, unless the bands are inverted, so it needn't be nearer the real one than the gap without."], "structure": {"cell": {"a": 9.586, "b": 14.471, "c": 7.719}, "sites": [["Cs", "4a", 0, 0, 0.25], ["K", "8j", 0.1703, 0.3247, 0], ["In", "4b", 0.5, 0, 0.25], ["Bi", "8j", 0.1818, 0.602, 0]], "relaxed_in": "r²SCAN+rVV10", "starting_structure": "a calculated one from the Alexandria database"}, "values": {"sites": {"Cs": {"Vzz_1e21_V_per_m2": -12.6, "asymmetry": 0.02, "isotope": "133Cs", "quadrupole_coupling_size_MHz": 1.05, "highest_NQR_line_MHz": 0.225}, "K": {"Vzz_1e21_V_per_m2": -2.17, "asymmetry": 0.26, "isotope": "39K", "quadrupole_coupling_size_MHz": 3.16, "highest_NQR_line_MHz": 1.6}, "In": {"Vzz_1e21_V_per_m2": -0.89, "asymmetry": 0.68, "isotope": "115In", "quadrupole_coupling_size_MHz": 16.7, "highest_NQR_line_MHz": 2.68}, "Bi": {"Vzz_1e21_V_per_m2": -52.6, "asymmetry": 0.42, "Vzz_axis": "at 88° to its shortest bond (to In)", "isotope": "209Bi", "quadrupole_coupling_size_MHz": 537, "highest_NQR_line_MHz": 88.2}}}, "ground_state": {"method": "r²SCAN+rVV10", "program": "our DFT code", "energy_above_hull_meV_per_atom": 45, "magnetic_order": "none"}, "repeats": [{"of": "a calculation of field gradients", "report": ["Electric field gradients at Bi, by VASP in r²SCAN+rVV10, for the crystal at rest. Vzz is the tensor's principal value of largest size, in 10²¹ V/m², and η its asymmetry. C_Q is the size of eQVzz/h, for ²⁰⁹Bi, which has spin 9/2 and Q = −422 mb. Every atom is held where it was in our DFT code's calculation of the field gradients.", "Bi: Vzz = −48.6 at 88° to its shortest bond (to In) and η = 0.41, so ²⁰⁹Bi has C_Q = 496 MHz and its highest NQR line at 81.5 MHz.", "Vzz at other sites: Cs −12.6, K −2.17, In −0.57.", "Spin–orbit coupling is left out, which can move the gradients at and beside In and Bi.", "In our tests in r²SCAN, gradients of over 10²¹ V/m² differed between the two codes by 2.5% in the median, and by 14% or more at one site in ten. At Bi, our DFT code's come from harder PAW data than its usual ones.", "The number of sites follows from the structure, which the repeat holds, so it isn't checked."]}], "notes_on_the_results": {"notes": ["By Löwdin's projections, Bi's p orbital along the axis of Vzz holds 1.55 electrons, and the two across it 1.22 each on average. These counts move charge from anions to cations, so they compare only between sites with like neighbours, and to about 0.03 electron. In our tests such counts followed large changes of a gradient, but not always those of about 10%."]}, "run_times": {"this_property": ["Our DFT code, r²SCAN+rVV10 single point with electric field gradients (12 atoms, 72 k-points, 800 eV cutoff): 2.8 min on 4 vCPUs (Intel Xeon).", "Our DFT code, r²SCAN+rVV10 single point (12 atoms, 72 k-points): 52 s on 4 vCPUs (Intel Xeon).", "Together these used 15 vCPU-minutes."]}}